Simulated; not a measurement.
{"formula": "LiMnO4·3H2O", "space_group": "P6_3mc", "property": "quasiparticle band gap", "method": {"name": "G₀W₀ from r²SCAN with the DFT code's correction for the incomplete basis, without phonons or spin–orbit coupling", "program": "The DFT code, with the basis correction from", "known_error": "In our tests on 9 compounds of Fe, Co or Ni, G₀W₀ from r²SCAN with the basis correction and the self-energy's diagonal alone missed 9 measured band gaps by 0.3 eV on average (by 35% in the median) and by 0.4 at worst, and was too wide in 8 and too narrow in 1. Spin–orbit coupling was included in 7 of those tests. No compound of Mn was in those tests."}, "notes": ["If the gap lies between d levels of Mn, it is among the least sure in GW, and can change by over 0.5 eV with the functional that GW starts from.", "Excitons absorb light below this gap: by some tens of meV in a covalent semiconductor, by up to several tenths of an eV in an oxide, and by 1 to 4 eV where molecular ions or separate groups, such as NO₂⁻ or VO₄³⁻, hold them.", "Coordinates of k are in the reciprocal axes of the conventional cell."], "caution": "Some of these results are doubtful; see the notes after them.", "structure": {"cell": {"a": 7.6, "c": 5.236}, "sites": [["Li", "2a", 0, 0, 0], ["Mn", "2b", "1/3", "2/3", 0.2407], ["O", "2b", "1/3", "2/3", 0.9378], ["O", "6c", 0.1233, 0.8767, 0.7491], ["O", "6c", 0.4481, 0.5519, 0.3411], ["H", "12d", 0.0663, 0.3357, 0.763]], "relaxed_in": "r²SCAN+rVV10", "starting_structure": "a calculated one from the Materials Project"}, "values": {"band_gap_eV": 4.47, "gap_type": "direct, or nearly so", "valence_top_at": "Γ", "conduction_bottom_at": "Γ", "least_direct_gap_eV": 4.47, "numerical_error_eV": 0.25, "quasiparticle_weight_at_valence_top": 0.72, "quasiparticle_weight_at_conduction_bottom": 0.73, "gap_between_the_same_states_in_r²SCAN_eV": 2.41, "gap_between_the_same_states_with_bare_exchange_eV": 12.3}, "ground_state": {"method": "r²SCAN+rVV10", "program": "dft", "energy_above_hull_meV_per_atom": 46, "band_gap_eV": 2.38, "magnetic_order": "none"}, "notes_on_the_results": {"notes": ["G₀W₀ starts from r²SCAN without rVV10, whose gap on this structure is 2.39 eV.", "Other k-points, in another valley or along a flat band, lie so near an edge in energy that whether the gap is direct is too close to tell. Taken at face value, the valence band is 0.03 eV lower at a point near k = (0.06, 0, 0.21) than at Γ, and the conduction band is about as high at a point near k = (0, 0, 0.29) as at Γ.", "In r²SCAN+rVV10 the valence-band top lies elsewhere, at K. G₀W₀ puts the band there 0.48 eV below its own top.", "In r²SCAN+rVV10 the conduction-band bottom is at a point near k = (0, 0, 0.29), where G₀W₀'s band is too near its own bottom to tell which is lower.", "On 27 k-points, with the screening and the empty bands cut off at 100 eV, G₀W₀'s gap is an unconverged 4.94 eV between the final edge states. Extrapolating the mesh, from 12 and 27 points, changes that by −0.01 eV. The DFT code's own correction for the incomplete basis, taken from two further runs on that finer mesh, one without it and one with it and with the program's own choice of bands and screening cutoff, changes it by −0.45 eV. The numerical error is about ±0.25 eV, mostly from the basis. The basis's share of that error isn't measured for this crystal, but is taken as 40% of the correction, and at least 0.25 eV.", "The compact d levels of Mn converge very slowly with the basis in GW, so where they form a band edge, the gap rests on the DFT code's correction for that basis, and may be off by a few tenths of an eV. Its accuracy isn't established for Mn, where the error may be larger.", "As is usual, this G₀W₀ takes only the self-energy's diagonal, and linearises the quasiparticle equation. The weights Z are from the runs without the basis correction.", "The DFT code gives the quasiparticle levels and their correction for the basis, and our own scripts extrapolate them in k-points and interpolate them onto a denser mesh of k-points."]}, "run_times": {"this_property": ["G₀W₀@r²SCAN quasiparticle energies with their ground state, 2 runs (30 atoms, 661 bands, 100 eV screening cutoff): 60 s (12 k-points) and 2.1 min (3×3×3 k-mesh) on 4 vCPUs (Intel Xeon).", "r²SCAN+rVV10 single point with band energies (30 atoms, 45 k-points, bands at 6 k-points): 13 s on 4 vCPUs (Intel Xeon).", "G₀W₀@r²SCAN quasiparticle energies without the basis correction, with their ground state (30 atoms, 3×3×3 k-mesh, 661 bands, 100 eV screening cutoff): 52 s on 4 vCPUs (Intel Xeon).", "G₀W₀@r²SCAN quasiparticle energies with the basis correction, with their ground state (30 atoms, 3×3×3 k-mesh, 421 bands, 100 eV screening cutoff): 55 s on 4 vCPUs (Intel Xeon).", "Together these used 21 vCPU-minutes."]}}